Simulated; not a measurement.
{"formula": "C17H15CdNO6", "space_group": "C2/c", "property": "point defect", "of": {"defect": "S on O's site", "site": ["O", "8f", 0.0298, 0.3545, 0.5799]}, "method": {"name": "r²SCAN+rVV10 supercell at one k-point, searched from several starting structures in PBEsol, corrected for its size, and set against HSE06's band edges", "program": "VASP 6.6.1, with our DFT code for the band edges and the permittivity, and pydefect 0.10.1 for the correction"}, "notes": ["Charges from +2 to −2 were calculated, in a supercell of 160 atoms whose images lie 10.1 Å apart. There, at one mean-value k-point, away from Γ, VASP relaxed 16 defect structures with PBEsol, and then, with r²SCAN+rVV10, the best at each charge that the defect held. A relaxation stops, often at its first step in the second functional, once it is predicted to gain under 4 meV more in the first or 8 meV in the second, and that gain is counted. One that runs out of steps may have up to 50 meV left. The size correction (after Kumagai and Oba) uses a static permittivity of 3.2 to 4.3 by axis. Of three sites it is on the one that is lowest at a charge of 0, by 0.63 and 0.77 eV in PBEsol. Its other charges were started only there, and on another site its levels may differ.", "An electron that might trap itself beside it wasn't sought. Only the nearest neighbours are listed, so longer bonds may be left out.", "The remaining notes are on the crystal's structure and ground state.", "The gap in r²SCAN+rVV10 is typically 20 to 30% too narrow, by our tests."], "caution": "Some of these results are doubtful; see the notes after them.", "structure": {"cell": {"a": 10.053, "b": 20.693, "c": 7.569, "beta": 107.81}, "sites": [["N", "4e", 0, 0.2457, 0.25], ["H", "4e", 0, 0.8518, 0.25], ["H", "8f", 0.0226, 0.256, 0.5958], ["H", "8f", 0.0243, 0.453, 0.5953], ["H", "8f", 0.1355, 0.4135, 0.9135], ["H", "8f", 0.1364, 0.2963, 0.9134], ["H", "8f", 0.2048, 0.0295, 0.2151], ["H", "8f", 0.2142, 0.2413, 0.3188], ["H", "8f", 0.2253, 0.1223, 0.3326], ["Cd", "4e", 0, 0.3556, 0.25], ["C", "4e", 0, 0.0396, 0.25], ["C", "4e", 0, 0.1105, 0.25], ["C", "4e", 0, 0.9041, 0.25], ["C", "8f", 0.0213, 0.4118, 0.8545], ["C", "8f", 0.0222, 0.2976, 0.8542], ["C", "8f", 0.1146, 0.0051, 0.2326], ["C", "8f", 0.1157, 0.0621, 0.7342], ["C", "8f", 0.12, 0.2124, 0.2893], ["C", "8f", 0.1244, 0.1458, 0.2925], ["C", "8f", 0.2428, 0.0969, 0.7223], ["O", "8f", 0.0298, 0.3545, 0.5799], ["O", "8f", 0.1619, 0.4363, 0.3128], ["O", "8f", 0.2464, 0.3433, 0.2469]], "relaxed_in": "r²SCAN+rVV10", "starting_structure": "a measured one from the Crystallography Open Database"}, "values": {"stable_charges": null, "transition_levels": null, "formation_energy_with_fermi_level_at_valence_band_top_eV": null, "formation_energy_with_fermi_level_in_mid_gap_eV": null}, "ground_state": {"method": "r²SCAN+rVV10", "program": "our DFT code", "energy_above_hull_meV_per_atom": 193, "magnetic_order": "none"}, "notes_on_the_results": {"notes": ["The band edges are HSE06's, by our DFT code, 4.3 eV apart. Aligned by the mean electrostatic potential, HSE06's valence-band top lies 0.53 eV below r²SCAN+rVV10's, and its conduction-band bottom 0.39 eV above r²SCAN+rVV10's, whose gap is 3.35 eV with the supercell's settings. Unless it is said below, a deep level stays put while those edges move, so its depth changes by that edge's shift.", "The defect's levels aren't settled, since at a charge of −2 the whole cell rearranged. Started from the same rearrangement, the perfect supercell gains nothing that matters in PBEsol, so the rearrangement is the defect's own, and reaches too far for this cell.", "The study goes on without counting those runs of the defect, so none of the numbers below is settled. That leaves no calculated state at a charge of −2, though one there may be stable. It may lie far lower, so any formation energy below may be far too high, and any charge beyond those that were calculated is a guess. The states that are counted give no level in the gap.", "At a charge of 0, it has 2 C at 1.80 Å, where O had 2 C at 1.44 Å.", "Formation energy, not settled: 0.82 eV with the Fermi level in mid-gap (0.82 eV at the valence-band top and 0.82 eV at the conduction-band bottom), with chemical potentials, counted from the elements at 0 K, of −1.38 eV for S and −2.56 eV for O, in equilibrium with elemental C, solid CH₄ from the Materials Project, solid H₂O from the Materials Project, solid Cd(OH)₂ from the Materials Project, solid NH₃·H₂O and solid CdS from the Materials Project. By these energies the crystal can't form from H₂, N₂ and O₂ at 1000 K and 1 bar (−0.71 eV for H, −1.03 eV for N and −1.10 eV for O), so, of the growths that its competing phases allow, the one that needs the least of those gases is taken, whether or not it is the best. These energies put the crystal 193 meV per atom above its competing phases of other formulas, so it is taken as level with them, which narrows the chemical potentials' range or fixes them.", "At a charge of −2 at least one starting structure didn't settle, or rearranged the whole cell, and is left out."], "on_the_method": {"known_error": "This sort of defect wasn't checked systematically, but donors' levels deeper than 0.1 eV were 0.4 eV from measured ones on average, and anion vacancies' 0.6 eV; formation energies were 0.5 eV off for Schottky and Frenkel pairs, nearly all in halides, and a like calculation of neutral oxygen vacancies was 0.8 eV off."}}, "run_times": {"this_property": ["Our DFT code, r²SCAN single point, 2 runs (80 atoms): 12 s (20 k-points) and 19 s (60 k-points) on 16 vCPUs (AMD EPYC).", "Our DFT code, r²SCAN single point with band energies, 4 runs (80 atoms): from 16 s (24 k-points, bands at 4 k-points) to 34 s (20 k-points, bands at 46 k-points) on 16 vCPUs, summing to 98 s.", "Our DFT code, HSE06 single point with band energies (80 atoms, 9 k-points, bands at 2 k-points): 3.3 min on 32 vCPUs (Intel Xeon).", "Our DFT code, r²SCAN DFPT Γ-point phonons, permittivity and Born charges with their ground state (80 atoms, 20 k-points, further k-points of its own for the field's response): 5.7 min on 16 vCPUs (Intel Xeon).", "pydefect, finite-size charge corrections, 11 runs: 2 to 4 s each on 4 vCPUs (AMD EPYC), summing to 31 s.", "Its runs, timed or not, include those on the perfect crystal, and any on an element, but not those behind its hull of competing phases."]}}